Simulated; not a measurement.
{"film": "amorphous In–Ga oxide (In:Ga = 2:1)", "defect": "one added H", "method": "Plane-wave PAW DFT in VASP 6.6.1, with the potentials In_d, Ga_d_GW, Zn, O and H, at 450 eV, in a periodic amorphous cell of about 72 metal atoms, made self-consistent at the one k-point (¼, ¼, ¼). Each run begins with a rough one in PBEsol, which in a charged cell gives a BRMIX warning, as it starts from neutral atoms. Every run is a single point at a structure that r²SCAN relaxed in our DFT code, in a cell that a learned potential had quenched. A defect's structure is a minimum from a search about one site. It needn't be the lowest there, nor its charge the stable one. The cell has one defect for about 100 O, and a uniform background cancels any charge. Its O are matched to the perfect film's by the least movement, which also names any vacant site, and a distance from the defect is from the nearest of that site and its H. r²SCAN and LAK are meta-GGAs, and HSE06 is a screened hybrid. A shift is a core electron's binding energy, as XPS sees it, less its element's mean in the perfect cell. An initial-state shift has no hole, and is that of the depth of r²SCAN's 1s level, for the metals too. A shift with the hole comes from the cost in total energy of taking an electron from one atom's O 1s, In 3d, Ga 2p or Zn 2p shell and out of the cell, while the valence electrons relax, without spin, and the atoms and the other core electrons are held. That cost less the 1s level's depth is set against its mean over eight O, or two atoms of that metal, drawn at random from the perfect cell, and the difference is added to the initial-state shift. A defect's cell is aligned with the perfect one on the levels of the half of the atoms that lie furthest from the defect. The atoms described are any hydroxyl's O, the nearest metal to any H on metal and, where electrons are trapped, the nearby metal or pair of metals whose spheres gain most s electrons in r²SCAN. Beside an H, those must also match the metals that hold the electrons in our DFT code. If that leaves no O or no metal, the most changed one is added, which is that within 4 Å whose 1s level the defect moves most, up or down. In, Ga and Zn count as bonded to O within 2.65, 2.35 and 2.5 Å, and to H within 2.45, 2.2 and 2.25, and H to O within 1.3.", "film's_making": "The film is modelled by 8 cubic, periodic and stoichiometric cells of 180 atoms, with no surface and no hydrogen of their own. A learned potential cooled each from a melt, at 10 K/ps from 1,900 to 700 K, at no pressure. r²SCAN relaxed the cells to zero pressure, though a cube keeps a shear stress of about 1 GPa, and aged them: it put a vacancy (neutral, and +2) or a proton at each O, or a hydride beside each metal atom, relaxed, undid that and relaxed again, and kept any form that was over 0.04 eV lower with no O–O or metal–metal bond. A wider search can still find lower ones. A sputtered or ALD film isn't made so, and its structure may differ.", "known_errors": "An initial-state shift can have the wrong sign beside a defect: in our first 450 or so defects, r²SCAN's hole added 0.4 to 1.0 eV at a hydroxyl, and took 0.3 to 1.0 eV from a metal with trapped electrons, 0.2 ± 0.1 from a hydride's metal and 0.1 ± 0.2 from an O beside a vacancy. Beside a charged defect that was alone, with no free carriers, the shifts would be roughly 0.2 eV higher for each positive charge and lower for each negative one, which can be 100% of them, and that isn't added. The few drawn atoms leave the zero of the shifts with a hole unsure by about 0.04 eV, or 8% of a shift of 0.5 eV. In five defects' cells, a cutoff of 600 eV or four k-points moved r²SCAN's shifts by at most 0.01 eV, or 2% of their mean size. Between gases, such shifts were within about 5% of those of PySCF with all electrons, though each metal had only two or three gases. No larger cell was tried, and no second code has repeated a film.", "lab_check": "Against hydroxyls' measured O 1s shifts in eight crystalline hydroxides and oxyhydroxides, r²SCAN's were 14% (0.16 eV) off on average, mostly too small, which passes our bar of 25%. LAK's and HSE06's were 12% off. In amorphous InGaZnO₄, ZnGa₂O₄ and ZnAl₂O₄, seven separations of O 1s from a metal's line, less the same in that metal's own oxide, were 92% (0.23 eV) off in r²SCAN, which misses that bar, though the sources themselves scatter by 0.1 to 0.3 eV. The shifts of metal–metal bonds in GaSe and InSe had the right sign and were 33% too small, but are too few for a test. No shift at a vacancy or a hydride was checked.", "series": "XPS shifts: added H atoms in amorphous In–Ga oxide (In:Ga = 2:1)", "cell": {"name": "cell 1, site 125", "atoms_with_no_defect": "In48 Ga24 O108", "side_Å": 13.25, "film's_density_g/cm³": 6.44}, "charge": "+1", "hydrogen_is": "a hydroxyl", "atoms_within_4_Å_of_the_defect_or_described_below,_by_their_numbers_in_this_cell,_xyz_in_Å": "H 180: 0.00 0.00 0.00; O 118: -0.21 0.94 -0.10; O 98: 1.41 -1.29 -1.18; O 107: 0.28 -1.67 1.61; Ga 67: 1.14 1.91 0.84; O 105: -2.19 -1.06 -0.52; In 21: -2.46 0.99 -0.67; Ga 54: 1.29 -0.02 -2.49; O 163: 2.63 0.70 0.90; Ga 57: 2.93 -0.71 -0.22; O 93: 0.46 1.57 2.61; O 125: 1.81 1.68 -1.88; In 28: -1.95 -2.15 1.32; In 29: -0.26 -0.33 3.17; O 94: -2.19 -0.38 2.38; O 123: -0.14 0.57 -3.50; In 18: 0.68 -3.40 -1.05; O 146: -0.39 3.55 0.96; O 142: -2.81 2.17 1.08; O 174: -1.88 2.76 -1.69; Ga 53: 1.78 -2.78 1.80; Ga 56: -2.49 -2.04 -2.02; In 45: 0.14 2.68 -2.93", "atoms": [{"line": "O 1s of atom 118", "is": "a hydroxyl's O", "neighbours_(and_how_many_O_each_metal_has)": "Ga at 1.91 Å (5 O), In at 2.32 Å (6 O); H at 0.973 Å", "from_the_defect_Å": 0.97, "in_the_perfect_film": "Ga at 1.89 Å (5 O), Ga at 1.90 Å (4 O), In at 2.18 Å (5 O)", "moved_from_there_Å": 0.23, "initial-state_shift_in_r²SCAN_eV": 0.4, "of_which_the_change_from_the_perfect_film_eV": 0.69, "shift_with_the_hole_eV": {"r²SCAN": 1.21, "LAK": 1.35, "HSE06": 1.2}}, {"line": "Ga 2p of atom 54", "is": "the most changed metal within 4 Å", "neighbours": "O at 1.83, 1.85, 1.88 and 1.88 Å; nearest metal Ga at 2.87 Å", "from_the_defect_Å": 2.8, "in_the_perfect_film": "O at 1.83, 1.86, 1.87 and 1.90 Å; nearest metal Ga at 2.87 Å", "moved_from_there_Å": 0.9, "initial-state_shift_in_r²SCAN_eV": 0.13, "of_which_the_change_from_the_perfect_film_eV": 0.17, "shift_with_the_hole_eV": {"r²SCAN": 0.13, "LAK": 0.11, "HSE06": 0.13}}], "other_atoms_within_4_Å": {"columns": "the atom (and its neighbours), its distance from the defect in Å, its initial-state shift in r²SCAN, and the change in that from the perfect film, in eV", "rows": ["O 98 (InGa2) 2.25 0.64 0.20", "O 107 (In2Ga) 2.34 -0.06 0.13", "Ga 67 (5 O) 2.38 -0.04 0.10", "O 105 (In2Ga) 2.49 0.36 0.05", "In 21 (6 O, was 5 O) 2.73 0.42 0.12", "O 163 (InGa2) 2.86 -0.05 0.06", "Ga 57 (4 O) 3.02 -0.01 0.10", "O 93 (In3Ga) 3.08 0.21 -0.05", "O 125 (InGa2) 3.11 -0.24 0.23", "In 28 (5 O) 3.19 0.12 0.01", "In 29 (5 O) 3.20 0.01 0.02", "O 94 (In3) 3.26 -0.39 0.03", "O 123 (In3Ga) 3.55 0.13 0.06", "In 18 (5 O) 3.63 0.26 0.02", "O 146 (In2Ga2) 3.70 -0.03 0.07", "O 142 (In2Ga) 3.71 -0.08 -0.04", "O 174 (In3Ga) 3.75 0.22 0.11", "Ga 53 (4 O) 3.76 -0.09 0.03", "Ga 56 (4 O) 3.80 0.07 -0.02", "In 45 (6 O) 3.97 0.10 -0.04"]}, "initial-state_shifts_in_r²SCAN_of_the_cell's_107_O_other_than_a_hydroxyl's": {"mean_change_from_the_perfect_film_of_the_11_within_4_Å_eV": 0.08, "greatest_eV": {"here": 0.98, "at_the_same_sites_in_the_perfect_film": 1.0}, "number_over_+0.8_eV": {"here": 2, "at_the_same_sites_in_the_perfect_film": 2}}, "rough_addition_to_the_shifts_beside_the_defect_if_it_were_alone,_with_no_background_or_free_carriers,_as_a_point_charge_in_the_film's_calculated_static_permittivity_eV": 0.17, "mean_seconds_for_one_hole_on_16_vCPUs,_with_the_last_two_starting_from_r²SCAN's_orbitals": {"the start in PBEsol": 238, "r²SCAN": 375, "LAK": 581, "HSE06": 2314}, "run_times": ["r²SCAN ground state, with core levels and field gradients, in VASP, 2 runs (180 to 181 atoms): 681 to 1,201 s each on 16 vCPUs (AMD EPYC).", "single points with a core hole in r²SCAN, then LAK, then HSE06, in VASP, 2 runs (181 atoms): 2,680 to 4,340 s each on 16 vCPUs (AMD EPYC).", "LAK ground state, with core levels and field gradients, in VASP (181 atoms): 1,071 s on 16 vCPUs (AMD EPYC).", "HSE06 ground state, with core levels and field gradients, in VASP (181 atoms): 2,268 s on 16 vCPUs (AMD EPYC)."]}